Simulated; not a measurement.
{"formula": "K5NaBr6", "space_group": "C2/m", "property": "orbital make-up of the electronic states", "method": {"name": "r²SCAN+rVV10, with Löwdin's projections of the states", "program": "our DFT code", "known_error": "In our tests on 61 crystals, our DFT code and VASP agreed within 0.05 eV on a centre and 1 point on a share nine times in ten, but another choice of orbitals often changes a share by 10 to 60% of itself, and typically moves a centre by 0.1 eV, or by 0.3 for an early metal's d and 0.7 for a metal's p."}, "notes": ["Our DFT code projects the states on free atoms' orbitals, made orthogonal by Löwdin's method, and our own script averages over energy, so counts and shares are approximate.", "A shell's centre is the mean energy of the middle 80% of its filled states, over all its element's atoms, and its marks are the means around their 10% and 90% points. Its count includes its share of the bonds, so a formally empty shell has one too.", "Energies are from the valence-band top, and states are counted down to −17 eV. A shell may have gaps between its marks, so its centre is a mean and needn't be a level. Weight in a distant band can pull a mark far out, and the centre too.", "The shares of the highest filled and the lowest empty state are means over any states that are degenerate with them. Those within 0.3 eV can differ, since a flatter band nearby can outweigh that state.", "These states are calculated without spin–orbit coupling, which would split Br 4p.", "The remaining notes are on the crystal's structure and ground state.", "The gap of a halide in r²SCAN+rVV10 is typically 25 to 35% too narrow, by our tests."], "caution": "Some of these results are doubtful; see the notes after them.", "values": {"filled_shells": {"K 3p": {"electrons_per_atom": 6.0, "centre_eV": -11.44, "lower_mark_eV": -11.6, "upper_mark_eV": -11.3}, "Br 4p": {"electrons_per_atom": 5.8, "centre_eV": -0.56, "lower_mark_eV": -1.1, "upper_mark_eV": -0.2}}, "shares_within_0.3_eV_of_the_valence_band_top_percent": {"Br 4p": 99, "the rest": 1}, "shares_within_0.3_eV_of_the_conduction_band_bottom_percent": {"Br 4p": 2, "the rest": 98}, "shares_of_the_highest_filled_state_percent": {"Br 4p": 99, "the rest": 1}, "shares_of_the_lowest_empty_state_percent": {"the rest": 100}}, "structure": {"cell": {"a": 7.892, "b": 13.662, "c": 7.883, "beta": 109.54}, "sites": [["K", "2a", 0, 0, 0], ["K", "4g", 0, 0.3297, 0], ["K", "4h", 0, 0.1659, 0.5], ["Na", "2d", 0, 0.5, 0.5], ["Br", "4i", 0.2637, 0, 0.7411], ["Br", "8j", 0.2388, 0.341, 0.7402]], "relaxed_in": "r²SCAN+rVV10", "starting_structure": "a calculated one from the Alexandria database"}, "ground_state": {"method": "r²SCAN+rVV10", "program": "our DFT code", "energy_above_hull_meV_per_atom": 11, "magnetic_order": "none"}, "notes_on_the_results": {"notes": ["The highest energy at which K 3p holds most of the states is −11.19 eV, and the next band begins 9.75 eV above that.", "The rest of the states lies in shells that aren't named, such as most elements' outer s, or in no orbital, as between the atoms. At the conduction-band bottom it is so large that the named shells are a poor description. Most metals' empty p shells aren't projected on, so their neighbours' counts and shares take in part of that weight."]}, "run_times": {"this_property": ["Our DFT code, r²SCAN+rVV10 single point with density of states (12 atoms, 4×4×4 k-mesh, 648-point k-mesh for the density of states): 63 s on 16 vCPUs (Intel Xeon)."]}}